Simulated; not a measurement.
{"defect": "interstitial H", "place": "1.2 Å into the Si from interface 1, Si(001) under SiO₂", "stack": "SiO₂ on Si(001)", "series": ["interstitial H in a stack of SiO₂ on Si(001), by its depth at interface 1, Si(001) under SiO₂"], "model": "The clean cell has 258 atoms and is 12.2 × 12.2 Å in the plane. It repeats 18 Å of Si and 12 Å of amorphous SiO₂, with no vacuum. In the plane the Si has r²SCAN's lattice constant (a = 5.444 Å). The film is one small, fully bonded network of about 2.3 g/cm³, which stands in for the glass. The channel's atoms with one, two and three bonds to O number 2, 6 and 2 at interface 1, and 4, 5 and 2 at interface 2. The cell is one of 48 networks that were annealed by switching bonds under a model of springs, with six H atoms on chosen sorts of site. The learned potential PET-MAD relaxed the lowest, and r²SCAN chose among eight for a low energy, a clean gap, a small field in the channel and a usual density. The cell was aged until 47 anneals and pushes with PET-MAD proposed nothing that r²SCAN put 0.01 eV lower. r²SCAN then relaxed its atoms and its period. A real interface has many local structures, and this is only one.", "method": "Plane-wave PAW DFT in our DFT code, with waves that fade out about a cutoff of 510 eV and end at 561, the one k-point (¼, ¼, ¼) and 0.01 eV of Gaussian smearing. The meta-GGA r²SCAN and the screened hybrid HSE06 each relaxed all the atoms, at a fixed lattice. The learned potential PET-MAD, which knows no charge, relaxed 72 starts near this site and proposed 29 forms. Rough neutral single points, and then the relaxed states' orbitals, suggested which charges could be stable with the Fermi level between about -1.6 and 2.7 eV on HSE06's scale below. No charge past ±4 was tried, nor past ±2 in a cell that differs from the clean one only by an O atom or an added H. r²SCAN relaxed the likeliest forms, and some that were built by rule, with the charge +1, 0 or −1. In each charge that it held, it also relaxed any new form among the lowest two that another learned potential found from those forms and 32 or more distortions. That search had two rounds, whose starts and forms are counted together, repeats included. The second had more and other distortions, and handed up to twice as many forms to r²SCAN. HSE06 relaxed the lowest of them and further starts, with the charge +1, 0 or −1. Each charge's lowest state was then solved again, in every functional, with a free spin and a search for lower electronic states. A charge counts only if it stays at the defect. Its periodic images are removed by this study's own solution of Komsa and Pasquarello's model, with a Gaussian charge and a fitted dipole between layers of calculated permittivity, lined up at the far atoms. As a check, HSE06 relaxed each state again in a cell of twice the area, without that search. A layer's band edges are calculated apart, in the same functional on a k-mesh, and lined up by the potential at its inner atoms. They are the bulk material's, and lack a thin layer's confinement, though a monolayer's are those of the lone sheet. A crystal's have r²SCAN's shift from spin–orbit coupling, which nothing else has, and a glass's lie in the tails of its bands. No energy has vibrations or temperature.", "known_errors": "Against 10 measured levels of dangling bonds at Si and SiC under SiO₂, HSE06 was 0.58 eV off on average (28% of the gap). That failed our check, as it did no better between like cases than predicting no change. On Si its +1/0 levels were on average 0.31 eV too low (28%), and its 0/−1 levels 0.13 eV too high (12%). On SiC those of a C adatom over a second-layer C, which may not be the measured centre, were 2.01 eV too high (62%). Against 46 measured levels of main-group defects in bulk crystals, placed in the middle of such stacks' channels, HSE06 gave a value for 43, and was 0.13 eV off on average (7% of the gap). That missed our marks, but beat predicting no change between like cases. Against 24 measured levels of transition metals placed likewise, HSE06 was 0.18 eV off on average (13% of the gap). That passed our check. Against 9 measured levels in insulators, which are less surely assigned, HSE06 gave a value for 7, and was 0.54 eV off on average (8% of the insulator's calculated gap), mostly too low. That missed our marks, but beat predicting no change between like cases. Against 36 measured valence offsets at insulators, HSE06 was 0.73 eV off on average (36% of their size), mostly too low. That missed our marks, but beat predicting no change between like cases. HSE06's isotropic hyperfine couplings were a median of 22% from 9 measured ones. That missed our marks, but beat predicting no change between like cases. This stack's HSE06 barrier for holes from Si into amorphous SiO₂, as a mean over its interfaces, is 0.74 eV (17%) under the median of 4 laboratories' measurements. This stack's HSE06 barrier for electrons from the valence edge of Si into amorphous SiO₂, as a mean over its interfaces, is 0.49 eV (12%) under the median of 2 laboratories' measurements. A 4×4 k-mesh moved r²SCAN's formation energies of seven defects by up to 0.03 eV (about 1%) in a stack on Si that is 12 Å wide, and a Si vacancy's by 0.18 eV (about 5%) in one of 11 Å. The search for forms had one round unless the method says two, and it can miss a lower one, above all in a glass. After one round, a harder search put some charge over 0.1 eV lower in r²SCAN in 18 of 70 random defects, by 0.55 eV on average (19% of those formation energies) and up to 1.3. After two, a third round did so in 8 of 50 others, by 0.47 eV on average (23% of those formation energies) and up to 1.0. A state with fewer than two unpaired electrons had our DFT code's light search for lower electronic states, and its standard one lowered none of 180 such states. In 139 defects, VASP's r²SCAN levels on the same structures differed by 0.02 eV on average (0.8% of the first layer's HSE06 gap).", "conventions": "Edges, levels and orbitals count from each functional's own valence edge of Si, where that layer comes nearest to the defect. A formation energy has the Fermi level there, and exchanges atoms with H₂ molecules. Atoms keep their numbers in the clean stack. The near atoms' places count from the defect's centre, with z across the layers. Each is at its periodic image nearest that, so a bond may cross the cell's edge. An IAO charge is an atom's charge in our DFT code's intrinsic atomic orbitals. A distortion includes any shift of whole layers against each other, which so small a cell can exaggerate.", "band_edges_eV": {"HSE06": {"Si": {"valence": 0.0, "conduction": 1.13}, "amorphous SiO₂": {"valence": -3.6, "conduction": 3.87}}, "HISS": {"Si": {"valence": 0.0, "conduction": 1.41}, "amorphous SiO₂": {"valence": -4.1, "conduction": 4.44}}, "TASK": {"Si": {"valence": 0.0, "conduction": 1.0}, "amorphous SiO₂": {"valence": -3.4, "conduction": 5.1}}, "r²SCAN": {"Si": {"valence": 0.0, "conduction": 0.76}, "amorphous SiO₂": {"valence": -3.01, "conduction": 3.35}}, "G₀W₀ from HSE06, in the bulk crystal, on HSE06's scale, with no like correction to the defect's levels": {"known_error": "G₀W₀'s edges aren't shown to be better than the hybrids'. It has no vertex terms or vibrations, its gap of Si is 1.41 eV, or 26% over the 1.12 measured at room temperature, and a start from r²SCAN made seven crystals' gaps 6 to 15% narrower.", "Si": {"valence": -0.55, "conduction": 0.86}}}, "lowest held charges as the Fermi level rises through the gap of Si": {"HSE06": ["+1", "−1"], "HISS": ["+1", "0", "−1"], "TASK": ["+1", "−1"], "r²SCAN": ["+1", "−1"]}, "charge_transition_levels": [{"charges": "+1/0", "eV": {"HSE06": 0.78, "HISS": 0.94, "TASK": 0.58, "r²SCAN": 0.5}, "against Si": {"in the gap": ["HSE06", "HISS", "TASK", "r²SCAN"]}, "in_HSE06": {"both_charges_can_be_the_lowest": false, "mass_weighted_distortion_angstrom_root_u": 4.6, "note": "The two charges differ in their bonds, so the distortion and any relaxation energy include that rebonding, which may have a barrier.", "from the edges of Si, eV": {"over_valence": 0.78, "under_conduction": 0.34}, "from the edges of amorphous SiO₂, eV": {"over_valence": 4.38, "under_conduction": 3.09}, "at the fixed atoms of charge +1": {"vertical_level_eV": 1.18, "relaxation_energy_eV": 0.4}, "at the fixed atoms of charge 0": {"vertical_level_eV": 0.13, "relaxation_energy_eV": 0.65}, "eV in a cell of twice the area": 0.77}}, {"charges": "+1/−1", "eV": {"HSE06": 0.71, "HISS": 0.96, "TASK": 0.51, "r²SCAN": 0.46}, "against Si": {"in the gap": ["HSE06", "HISS", "TASK", "r²SCAN"]}, "in_HSE06": {"both_charges_can_be_the_lowest": true, "mass_weighted_distortion_angstrom_root_u": 5.3, "note": "The two charges differ in their bonds, so the distortion and any relaxation energy include that rebonding, which may have a barrier.", "from the edges of Si, eV": {"over_valence": 0.71, "under_conduction": 0.41}, "from the edges of amorphous SiO₂, eV": {"over_valence": 4.32, "under_conduction": 3.16}, "eV in a cell of twice the area": 0.72}}, {"charges": "0/−1", "eV": {"HSE06": 0.65, "HISS": 0.98, "TASK": 0.45, "r²SCAN": 0.42}, "against Si": {"in the gap": ["HSE06", "HISS", "TASK", "r²SCAN"]}, "in_HSE06": {"both_charges_can_be_the_lowest": false, "mass_weighted_distortion_angstrom_root_u": 6.1, "note": "The two charges differ in their bonds, so the distortion and any relaxation energy include that rebonding, which may have a barrier.", "from the edges of Si, eV": {"over_valence": 0.65, "under_conduction": 0.48}, "from the edges of amorphous SiO₂, eV": {"over_valence": 4.25, "under_conduction": 3.22}, "at the fixed atoms of charge 0": {"vertical_level_eV": 1.38, "relaxation_energy_eV": 0.73}, "eV in a cell of twice the area": 0.67}}], "U = E(q+1) + E(q−1) − 2E(q), in eV, by q": {"0": {"HSE06": -0.14, "HISS": 0.04, "TASK": -0.13, "r²SCAN": -0.08}}, "charge_states": [{"charge": "+1", "formation_energy_eV": {"HSE06": 0.47, "HISS": 0.28, "r²SCAN": 0.67}, "in_HSE06": {"net_spin_moment_mu_B": 0, "atoms": [{"atom": "H259", "bonds_angstrom": {"Si119": 1.623, "Si121": 1.658}, "bond_angles_degrees": [157.6], "iao_charge": -0.17}, {"atom": "Si119", "bonds_angstrom": {"H259": 1.623, "Si109": 2.348, "Si110": 2.357, "Si129": 2.391}, "bond_angles_degrees": [98.5, 101.8, 105.3, 112.2, 112.7, 125.6], "iao_charge": 0.11, "iao_charge_in_the_clean_stack": -0.18}, {"atom": "Si121", "bonds_angstrom": {"O189": 1.59, "O196": 1.594, "H259": 1.658, "Si114": 2.284}, "bond_angles_degrees": [100.4, 101.4, 106.3, 110.0, 110.3, 125.6], "iao_charge": 1.28, "iao_charge_in_the_clean_stack": 1.06}], "new_bonds_angstrom": {"Si119–H259": 1.62, "Si121–H259": 1.66}, "broken_bonds_angstrom": {"Si119–Si121": 3.22}, "largest_move_of_a_host_atom_angstrom": {"within 5 Å": 0.46, "beyond": 0.14}, "included_correction_for_periodic_images_eV": 0.07, "near_atoms_angstrom": {"H259": [-0.39, 0.62, -0.33], "Si121": [0.97, 1.29, 0.36], "O196": [1.2, 0.31, 1.6], "Si119": [-1.62, 0.48, -1.37], "O189": [0.39, 2.68, 0.86], "O256": [1.15, -2.26, 1.35], "Si166": [1.58, -1.09, 2.35], "Si110": [-0.79, -1.32, -2.65], "Si114": [2.52, 1.78, -1.24], "O216": [-3.03, -0.07, 1.6], "Si123": [1.67, -3.02, 0.0], "Si112": [-0.22, -3.19, -1.37], "Si129": [-3.5, 0.39, 0.1], "O238": [-1.84, 2.24, 2.15], "Si158": [-0.56, 3.21, 2.08], "Si104": [2.96, -0.16, -2.51], "O222": [-1.47, 0.18, 3.64], "Si109": [-1.94, 2.41, -2.67]}}, "change of HSE06's formation energy in a cell of twice the area, eV": 0.0, "higher_forms_without_the_electronic_search": {"r²SCAN": [{"eV_higher": 0.04, "net_spin_moment_mu_B": 0, "new_bonds_angstrom": {"Si119–H259": 1.6, "Si129–H259": 1.66}, "broken_bonds_angstrom": {"Si119–Si129": 3.18}}, {"eV_higher": 0.24, "net_spin_moment_mu_B": 0, "new_bonds_angstrom": {"Si114–H259": 1.61, "Si121–H259": 1.57}, "broken_bonds_angstrom": {"Si114–Si121": 3.01}}, {"eV_higher": 0.41, "net_spin_moment_mu_B": 0, "new_bonds_angstrom": {"Si110–H259": 1.65, "Si119–H259": 1.59}, "broken_bonds_angstrom": {"Si110–Si119": 3.14}}]}}, {"charge": "0", "formation_energy_eV": {"HSE06": 1.25, "HISS": 1.22, "r²SCAN": 1.17}, "in_HSE06": {"net_spin_moment_mu_B": 1, "atoms": [{"atom": "H259", "bonds_angstrom": {"Si121": 1.494}, "iao_charge": -0.17}, {"atom": "Si119", "bonds_angstrom": {"Si109": 2.306, "Si110": 2.335, "Si129": 2.339}, "bond_angles_degrees": [107.1, 113.7, 124.8], "iao_charge": -0.13, "iao_charge_in_the_clean_stack": -0.18}, {"atom": "Si121", "bonds_angstrom": {"H259": 1.494, "O189": 1.614, "O196": 1.631, "Si114": 2.316}, "bond_angles_degrees": [101.8, 104.7, 107.4, 111.0, 114.3, 117.5], "iao_charge": 1.15, "iao_charge_in_the_clean_stack": 1.06}], "new_bonds_angstrom": {"Si121–H259": 1.49}, "broken_bonds_angstrom": {"Si119–Si121": 3.29}, "largest_move_of_a_host_atom_angstrom": {"within 5 Å": 0.83, "beyond": 0.38}, "hirshfeld_spins": {"Si119": 0.46}, "hyperfine_couplings_MHz": [{"atom": "Si119", "isotope": "Si-29", "isotropic": -193.9, "principal_values": [-326.1, -127.8, -127.7]}, {"atom": "Si121", "isotope": "Si-29", "isotropic": -88.5, "principal_values": [-100.4, -82.9, -82.3]}, {"atom": "Si98", "isotope": "Si-29", "isotropic": -62.8, "principal_values": [-70.5, -60.3, -57.5]}, {"atom": "H259", "isotope": "H-1", "isotropic": 33.0, "principal_values": [23.6, 25.8, 49.4]}], "localised_orbitals": [{"eV": 0.18, "spin": "up", "filling": 1.0, "share_on_the_near_atoms": 0.6, "largest_shares": {"Si119": 0.36, "H259": 0.08, "Si98": 0.06}}], "included_correction_for_periodic_images_eV": 0.0, "near_atoms_angstrom": {"H259": [0.0, 0.0, 0.0], "Si121": [0.96, 1.04, 0.47], "Si119": [-1.68, 0.55, -1.44], "O196": [1.59, 0.43, 1.85], "O189": [0.19, 2.41, 0.86], "O256": [1.21, -2.13, 1.34], "Si110": [-0.82, -1.27, -2.63], "Si166": [1.71, -1.07, 2.44], "Si114": [2.44, 1.78, -1.15], "O216": [-3.01, -0.04, 1.57], "Si123": [1.67, -2.96, 0.02], "Si112": [-0.22, -3.14, -1.34], "Si129": [-3.46, 0.43, 0.07], "Si158": [-0.59, 3.13, 2.07], "O238": [-1.96, 2.33, 2.33], "Si104": [2.95, -0.11, -2.49], "O222": [-1.44, 0.13, 3.6], "Si109": [-2.0, 2.43, -2.73]}}, "change of HSE06's formation energy in a cell of twice the area, eV": -0.01, "higher_forms_without_the_electronic_search": {"r²SCAN": [{"eV_higher": 0.29, "net_spin_moment_mu_B": 1, "new_bonds_angstrom": {"Si119–H259": 1.53}, "broken_bonds_angstrom": {"Si109–Si119": 2.96}}, {"eV_higher": 0.5, "net_spin_moment_mu_B": 1, "new_bonds_angstrom": {"Si112–H259": 1.62}}, {"eV_higher": 0.64, "net_spin_moment_mu_B": 1, "new_bonds_angstrom": {"Si119–H259": 1.48}, "broken_bonds_angstrom": {"Si119–Si121": 4.01}}]}}, {"charge": "−1", "formation_energy_eV": {"HSE06": 1.9, "HISS": 2.2, "r²SCAN": 1.6}, "in_HSE06": {"net_spin_moment_mu_B": 0, "atoms": [{"atom": "H259", "bonds_angstrom": {"Si121": 1.605}, "iao_charge": -0.27}], "new_bonds_angstrom": {"Si121–H259": 1.6}, "largest_move_of_a_host_atom_angstrom": {"within 5 Å": 0.32, "beyond": 0.14}, "included_correction_for_periodic_images_eV": 0.08, "near_atoms_angstrom": {"Si121": [0.67, 0.86, 0.13], "H259": [1.02, -0.58, -0.48], "Si119": [-1.36, 0.59, -1.16], "O196": [0.99, 0.28, 1.68], "O189": [0.29, 2.42, 0.73], "Si110": [-0.81, -1.23, -2.56], "Si166": [1.52, -1.07, 2.35], "O256": [1.2, -2.36, 1.45], "Si114": [2.37, 1.77, -1.18], "Si129": [-3.38, 0.43, 0.07], "Si123": [1.67, -2.98, 0.02], "Si112": [-0.2, -3.15, -1.36], "O216": [-3.06, -0.06, 1.61], "Si158": [-0.5, 3.06, 1.96], "O238": [-1.88, 2.26, 2.24], "Si104": [2.95, -0.1, -2.49], "O222": [-1.52, 0.14, 3.68]}}, "change of HSE06's formation energy in a cell of twice the area, eV": 0.01, "higher_forms_without_the_electronic_search": {"r²SCAN": [{"eV_higher": 0.32, "net_spin_moment_mu_B": 0, "new_bonds_angstrom": {"Si119–H259": 1.55}, "broken_bonds_angstrom": {"Si109–Si119": 2.86}}, {"eV_higher": 0.5, "net_spin_moment_mu_B": 0, "new_bonds_angstrom": {"Si114–H259": 1.56}, "broken_bonds_angstrom": {"Si102–Si114": 2.9}}, {"eV_higher": 0.78, "net_spin_moment_mu_B": 0, "new_bonds_angstrom": {"Si119–H259": 1.74}}, {"eV_higher": 1.73, "net_spin_moment_mu_B": 0, "new_bonds_angstrom": {"Si119–H259": 1.48, "Si121–Si166": 2.36, "Si125–O196": 1.77}, "broken_bonds_angstrom": {"Si119–Si121": 4.03, "Si166–O196": 3.06}}]}}], "agreement_of_the_functionals": {"formation_energies_of_one_sign": "3 of 3"}, "run_times": ["r²SCAN relaxation in our DFT code, 35 runs (258 to 259 atoms): 66 to 616 s each on 16 vCPUs (AMD EPYC, AMD EPYC 9755, Intel Xeon, Intel Xeon 6975P-C).", "search of the defect's forms with the learned potential PET-MAD, 2 runs (259 atoms): 589 to 591 s each on 16 vCPUs (AMD EPYC).", "r²SCAN single point with a search for lower states in our DFT code, 4 runs (258 to 259 atoms): 119 to 435 s each on 16 vCPUs (AMD EPYC, Intel Xeon).", "r²SCAN rough single points on the proposed forms in our DFT code, 5 runs (259 atoms): 96 to 171 s each on 16 vCPUs (AMD EPYC 9755, Intel Xeon).", "relaxations with a learned potential, and not DFT, 6 runs (259 atoms): 7 to 14 s each on one shared H100.", "HSE06 relaxation in our DFT code, 4 runs (258 to 517 atoms): 20 to 71 s each on one H100.", "HSE06 single point with a search for lower states in our DFT code (258 atoms): 34 s on one H200.", "HSE06 relaxation in our DFT code, 4 runs (259 atoms): 251 to 1,327 s each on 16 vCPUs (AMD EPYC, AMD EPYC 9755).", "HSE06 single point with a search for lower states in our DFT code, 6 runs (259 atoms): 522 to 1,511 s each on 32 vCPUs (AMD EPYC, Intel Xeon).", "HISS single point with a search for lower states in our DFT code, 3 runs (259 atoms): 739 to 1,103 s each on 32 vCPUs (AMD EPYC, AMD EPYC 9755, Intel Xeon).", "HISS single point with a search for lower states in our DFT code (258 atoms): 60 s on one H200.", "TASK single point with a search for lower states in our DFT code, 4 runs (258 to 259 atoms): 103 to 442 s each on 16 vCPUs (AMD EPYC, Intel Xeon).", "HSE06 relaxation in our DFT code (516 atoms): 35 s on one H200."]}